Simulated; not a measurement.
{"formula": "LiSr2CoN2", "space_group": "P4_2/mnm", "property": "infrared spectrum", "method": {"name": "r²SCAN, from the harmonic vibrations at Γ and the Born charges, with those charges from Berry phases, and with the electronic permittivity in HSE06", "program": "dft", "known_error": "In our tests of r²SCAN on 200 measured infrared and Raman lines of 41 crystals, half of the frequencies were within 1.6% and nine in ten within 7%, soft ones worst, but no intensity was compared with a measurement; none of those tests was on a magnet."}, "notes": ["In our tests HSE06's electronic permittivity was 5% below the measured one in MnO, and 7 to 25% below PBEsol+U's in four oxides.", "Only a few kinds of bond are examined in naming a mode's motion, so it may also stretch others.", "The lines are at their harmonic, transverse frequencies. Stability away from Γ wasn't calculated. Intensities are areas, averaged over directions and for a mole of the formula as it's written. A relative one has the largest as 100, and is null where symmetry forbids the line. Brackets give the direction of the field that is absorbed. Only the main shares of the kinetic energy are given.", "The remaining notes are on the crystal's structure and ground state.", "r²SCAN can choose the wrong magnetic order, or give one to a crystal that really has none."], "caution": "The crystal's structure or ground state is in some doubt; see the notes after the results.", "structure": {"cell": {"a": 5.381, "c": 7.329}, "sites": [["Li", "2a", 0, 0, 0], ["Sr", "4d", 0, 0.5, 0.25], ["Co", "2b", 0, 0, 0.5], ["N", "4f", 0.2644, 0.2644, 0]], "relaxed_in": "r²SCAN", "starting_structure": "a calculated one from the Materials Project"}, "values": {"infrared_active_lines": 10, "strongest_line_cm-1": 653, "its_intensity_km_per_mol": 1733, "total_intensity_km_per_mol": 4042, "highest_polar_longitudinal_frequency_cm-1": 715, "lines": [{"frequency_cm-1": 113, "symmetry": "Eg", "relative_intensity": null, "raman_active": true, "kinetic_energy": "Sr 99%"}, {"frequency_cm-1": 114, "symmetry": "A1u", "relative_intensity": null, "raman_active": false, "kinetic_energy": "Sr 100%"}, {"frequency_cm-1": 122, "symmetry": "Eu (⊥ c)", "relative_intensity": 0, "raman_active": false, "kinetic_energy": "Co 51%, Sr 33%", "motion": "shifts CoN₂ groups"}, {"frequency_cm-1": 138, "symmetry": "Eu (⊥ c)", "relative_intensity": 10, "raman_active": false, "kinetic_energy": "Sr 52%, Co 26%"}, {"frequency_cm-1": 143, "symmetry": "Eg", "relative_intensity": null, "raman_active": true, "kinetic_energy": "Sr 96%"}, {"frequency_cm-1": 146, "symmetry": "A2u (∥ c)", "relative_intensity": 28, "raman_active": false, "kinetic_energy": "Co 69%, Sr 19%"}, {"frequency_cm-1": 153, "symmetry": "B1u", "relative_intensity": null, "raman_active": false, "kinetic_energy": "Co 87%", "motion": "shifts CoN₂ groups"}, {"frequency_cm-1": 164, "symmetry": "B1g", "relative_intensity": null, "raman_active": true, "kinetic_energy": "Sr 98%"}, {"frequency_cm-1": 167, "symmetry": "Eu (⊥ c)", "relative_intensity": 23, "raman_active": false, "kinetic_energy": "Co 61%, Sr 36%"}, {"frequency_cm-1": 203, "symmetry": "B2g", "relative_intensity": null, "raman_active": true, "kinetic_energy": "Sr 100%"}, {"frequency_cm-1": 265, "symmetry": "A2u (∥ c)", "relative_intensity": 0, "raman_active": false, "kinetic_energy": "Li 63%, N 21%, Sr 15%"}, {"frequency_cm-1": 266, "symmetry": "B1u", "relative_intensity": null, "raman_active": false, "kinetic_energy": "Li 66%, N 22%"}, {"frequency_cm-1": 273, "symmetry": "Eg", "relative_intensity": null, "raman_active": true, "kinetic_energy": "N 95%", "motion": "turns CoN₂ groups"}, {"frequency_cm-1": 276, "symmetry": "Eu (⊥ c)", "relative_intensity": 0, "raman_active": false, "kinetic_energy": "Li 57%, N 30%"}, {"frequency_cm-1": 302, "symmetry": "B1g", "relative_intensity": null, "raman_active": true, "kinetic_energy": "N 98%", "motion": "turns CoN₂ groups"}, {"frequency_cm-1": 338, "symmetry": "B1u", "relative_intensity": null, "raman_active": false, "kinetic_energy": "N 78%, Li 21%"}, {"frequency_cm-1": 355, "symmetry": "A2u (∥ c)", "relative_intensity": 35, "raman_active": false, "kinetic_energy": "N 68%, Li 23%", "motion": "bends CoN₂ groups"}, {"frequency_cm-1": 370, "symmetry": "Eu (⊥ c)", "relative_intensity": 31, "raman_active": false, "kinetic_energy": "N 61%, Li 31%", "motion": "bends CoN₂ groups"}, {"frequency_cm-1": 383, "symmetry": "A2g", "relative_intensity": null, "raman_active": false, "kinetic_energy": "N 100%", "motion": "turns CoN₂ groups"}, {"frequency_cm-1": 483, "symmetry": "Eu (⊥ c)", "relative_intensity": 6, "raman_active": false, "kinetic_energy": "Li 91%"}, {"frequency_cm-1": 653, "symmetry": "Eu (⊥ c)", "relative_intensity": 100, "raman_active": false, "kinetic_energy": "N 70%, Co 25%", "motion": "stretches Co–N antisymmetrically"}, {"frequency_cm-1": 662, "symmetry": "A1g", "relative_intensity": null, "raman_active": true, "kinetic_energy": "N 100%", "motion": "stretches Co–N symmetrically"}, {"frequency_cm-1": 683, "symmetry": "B2g", "relative_intensity": null, "raman_active": true, "kinetic_energy": "N 100%", "motion": "stretches Co–N symmetrically"}]}, "ground_state": {"method": "r²SCAN", "program": "dft", "energy_above_hull_meV_per_atom": 0, "magnetic_order": "ferromagnetic"}, "notes_on_the_results": {"notes": ["By symmetry, the optical modes are A1g + 2B1g + 2B2g + 3Eg, seen in Raman spectra alone; 3A2u + 7Eu, seen in infrared spectra alone; and A1u + A2g + 3B1u, seen in neither.", "The Born charges, as means over directions and each element's atoms, are 1.47 for Li, 2.18 for Sr, −1.16 for Co and −2.33 for N. A line's dipole needn't follow from the mean Born charges, since their principal values run from −2.75 to 1.91 for Co and from −3.40 to −1.69 for N.", "The remaining notes are on the crystal's structure and ground state.", "Without a U, the gap in r²SCAN of a compound with moments on an open d shell can be several times too narrow."]}, "run_times": {"this_property": ["r²SCAN finite-difference Γ-point phonons with their ground state (12 atoms, 245 k-points, spin-polarised): 4.8 min on 16 vCPUs (Intel Xeon).", "r²SCAN single point with Berry-phase polarisation (12 atoms, 245 k-points, spin-polarised): 24 s on 4 vCPUs (Intel Xeon).", "r²SCAN single point with Berry-phase polarisation, 9 runs (12 atoms, 245 k-points, spin-polarised): 17 to 37 s each on 16 vCPUs (Intel Xeon), summing to 3.7 min.", "HSE06 single point (12 atoms, 36 k-points, spin-polarised): 20 s on 16 vCPUs (Intel Xeon).", "HSE06 DFPT permittivity and Born charges with their ground state (12 atoms, 36 k-points, further k-points of its own for the field's response, spin-polarised): 2.7 min on 32 vCPUs (AMD EPYC).", "Together these used 3.8 vCPU-hours."]}}